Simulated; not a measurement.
{"material": "amorphous SiO₂/largely crystalline HfO₂ with an oxide layer of 50% La and 50% Sr", "family": "dipole layers between amorphous silica and largely crystalline hafnia", "design": {"dopant": "La", "codopant": "Sr", "share": 50}, "added_cations_1e14_per_cm2": {"La": 3.63, "Sr": 3.63}, "method": "Learned potentials made this structure. NEP89 quenched the two films, and PET-MAD relaxed them, and then, with every mass set to 25 u, melted the middle of the stack at 5000 K, held it at 3200 K for 4.5 ps, cooled it to 1400 K in 9 ps and then to 100 K, and relaxed it. r²SCAN at 500 eV (PAW, Γ point, dipole correction) then relaxed it for up to 12 steps, towards 0.12 eV/Å. Atoms tagged 0 stayed where the potentials put them, and those tagged 2 moved as one body. The undoped stacks' and crystalline oxides' values were calculated beforehand in the DFT code, with the same PAW files. A threshold shift is the vacuum step of a blank, which is the same stack with a layer of HfO₂, less this stack's.", "check_against_measurements": "This method missed its check: for six elements, differences between mean shifts were 0.32 V off, where 0.25 was allowed and predicting no change gives 0.44. That supports a large change's direction, and not its size. The other quantities are unchecked. Measured with Sr alone, in other stacks: the most negative of five caps of unknown dose (Kirsch et al., Applied Physics Letters, 2008), whose shifts were 0.25 to 0.6 V in size (Sivasubramani et al., VLSI Symposium 2007).", "limits": "There is no silicon channel, gate metal or fixed charge, and the layer was put at the interface by hand. The potentials have no explicit long-range electrostatics. PET-MAD's energies favour large dipoles more than r²SCAN's do, so it probably exaggerates differences between layers. The slab's free faces can set its gap. The melt's height is fixed by an assumed volume for each oxide, which the added thickness mostly repeats.", "note": "This is one small glass. Its step scatters from glass to glass by 0.6 to 1.2 V, depending on the layer, so only the mean of many is a prediction. A state's shares are as the DFT code divides it among the atoms, and another division would give other shares.", "zero_of_the_shifts": "The blank only adds HfO₂ to HfO₂, which should shift nothing, yet its vacuum step lies 0.26 ± 0.05 V from that of the stack with no layer, for an unknown cause. So the zero of these shifts is unsure by about that much, and those from the blank were mostly more negative than the measured ones.", "threshold_shift_of_all_cells_V": {"mean": -0.976, "standard_error": 0.083, "cells": 127, "mean_from_the_stack_with_no_layer": -0.716}, "r2SCAN": {"vacuum_step_hafnia_less_silica_eV": -0.176, "slab_gap_eV": 3.918, "highest_filled_state_shares": {"O": 0.95, "Si": 0.0, "Hf": 0.05, "La": 0.0, "Sr": 0.0}, "lowest_empty_state_shares": {"O": 0.41, "Si": 0.01, "Hf": 0.2, "La": 0.29, "Sr": 0.09}, "threshold_shift_V": -1.252, "largest_force_left_eV_per_angstrom": 0.096, "dopants": {"La": {"effective_coordination_number": 5.62, "oxygen_bond_angstrom": 2.438, "share_of_its_oxygens_on_Si": 0.5, "share_of_its_oxygens_on_Hf": 0.5}, "Sr": {"effective_coordination_number": 5.22, "oxygen_bond_angstrom": 2.533, "share_of_its_oxygens_on_Si": 0.5, "share_of_its_oxygens_on_Hf": 0.61}}, "Si_O_Si_bridges": 42, "oxygens_on_one_Si": 12, "O_O_bonds": 0}, "structure_from_the_learned_potentials": {"cell_angstrom": [10.5, 10.5, 29.0], "elements": "O Si Si Si O O O Si O O O Si Si O Si O Si Si Si O Si O O Si O O O Si Si O O O O O Si O O Si O O Si O O O O Si O O Si O O O O Si O Si O O O Si Si O O Si O O O O O O O O O O O O O O O Hf O O O Hf O O O Hf O O Hf O Hf O O O O Hf O O O Hf O O Hf O O Hf Hf Hf O O O Hf O Hf O O O O O Hf Hf Hf Hf O O O Hf Hf O O Hf O O O Hf Hf Hf O Hf O O O La La O O Sr La O O O O Sr La O O Sr Sr O O", "tags": "001111000001101110010001101001100011101001111100110101001111100011011110122121111112121212212111211222211221211221212212121221111222122211212221111111111111111111", "positions_angstrom": [[3.377, 3.662, 5.741], [4.443, 4.417, 6.725], [7.248, 6.709, 8.865], [6.101, 2.594, 14.784], [7.947, 6.706, 12.789], [2.268, 6.44, 11.617], [4.053, 10.207, 8.19], [3.452, 9.07, 7.187], [10.32, 10.194, 5.555], [0.429, 7.787, 6.838], [9.6, 4.135, 7.053], [3.235, 10.021, 11.912], [5.057, 0.095, 9.366], [0.727, 4.237, 5.097], [5.075, 3.698, 12.387], [5.213, 1.693, 9.222], [1.29, 7.584, 11.227], [1.226, 7.245, 8.186], [0.24, 4.218, 8.171], [6.532, 1.061, 15.269], [5.361, 7.169, 6.669], [0.87, 9.965, 8.01], [9.397, 2.346, 5.064], [7.563, 1.104, 16.576], [0.747, 1.164, 9.954], [4.699, 8.564, 6.283], [8.997, 2.313, 11.641], [9.644, 3.925, 5.466], [10.428, 0.563, 8.685], [1.919, 9.085, 11.638], [9.145, 10.411, 9.434], [4.219, 6.012, 6.602], [7.773, 5.666, 7.697], [6.551, 6.678, 5.677], [1.798, 2.034, 10.858], [5.14, 3.68, 10.767], [10.133, 3.716, 9.568], [0.819, 9.331, 6.51], [5.814, 2.436, 13.159], [2.749, 7.837, 8.025], [1.814, 3.294, 5.944], [8.233, 7.964, 9.192], [2.478, 1.01, 11.91], [3.945, 9.932, 13.34], [5.986, 5.051, 12.704], [9.545, 6.249, 12.775], [6.019, 4.172, 6.332], [0.948, 5.666, 8.283], [7.884, 9.429, 9.836], [6.519, 9.969, 9.169], [9.992, 1.498, 7.431], [10.398, 7.508, 12.174], [1.41, 1.772, 5.534], [4.375, 3.034, 9.516], [2.364, 9.515, 6.059], [7.235, 5.285, 6.187], [9.832, 5.789, 14.304], [2.863, 2.686, 9.918], [0.772, 7.752, 9.681], [9.936, 3.51, 11.182], [6.567, 6.373, 11.907], [4.112, 3.984, 8.25], [5.928, 7.349, 8.197], [10.37, 1.303, 5.85], [6.91, 6.068, 10.337], [0.939, 3.068, 11.744], [1.483, 3.366, 7.542], [7.812, 9.521, 11.436], [4.372, 10.094, 10.752], [9.607, 4.962, 11.799], [5.564, 7.545, 12.31], [8.346, 4.826, 5.071], [8.62, 6.502, 20.304], [3.363, 5.324, 22.119], [10.362, 0.073, 22.116], [8.479, 1.167, 20.26], [6.861, 7.851, 21.928], [2.06, 5.114, 15.455], [8.169, 3.902, 19.771], [3.529, 4.226, 16.516], [3.664, 3.281, 18.332], [1.69, 6.376, 20.38], [10.393, 5.541, 18.565], [10.362, 3.85, 23.504], [1.96, 2.649, 16.492], [8.611, 2.556, 23.876], [1.782, 3.714, 19.873], [1.612, 1.187, 22.398], [5.035, 6.35, 20.309], [5.111, 7.809, 23.884], [3.363, 3.849, 23.501], [4.942, 5.576, 15.764], [5.114, 1.186, 22.398], [6.888, 1.768, 17.84], [6.222, 7.926, 15.569], [0.419, 1.02, 14.224], [3.361, 2.598, 21.915], [2.067, 2.055, 18.446], [5.249, 1.08, 20.315], [1.616, 4.996, 23.935], [3.362, 0.071, 22.112], [8.612, 6.442, 22.415], [1.611, 2.556, 23.869], [0.358, 0.181, 17.497], [0.011, 7.233, 19.748], [8.612, 10.253, 23.932], [10.363, 5.326, 22.123], [6.86, 5.523, 19.767], [10.361, 9.106, 23.511], [9.916, 10.386, 15.519], [3.318, 8.153, 16.367], [5.112, 2.555, 23.87], [10.355, 2.602, 21.917], [4.901, 7.218, 17.035], [5.113, 4.995, 23.934], [7.771, 8.344, 17.879], [10.353, 7.853, 21.929], [8.609, 7.81, 23.89], [8.904, 7.329, 16.619], [6.861, 2.599, 21.916], [0.832, 8.937, 15.564], [8.612, 1.189, 22.401], [6.708, 2.264, 19.763], [5.114, 6.438, 22.412], [6.864, 3.848, 23.503], [6.828, 6.288, 17.914], [3.584, 5.803, 18.011], [9.254, 8.951, 19.202], [10.241, 3.964, 19.848], [3.362, 9.104, 23.507], [6.864, 5.324, 22.12], [1.613, 10.252, 23.929], [10.1, 0.397, 19.396], [5.111, 10.251, 23.93], [1.609, 7.81, 23.882], [8.614, 4.997, 23.936], [2.009, 9.429, 17.175], [3.559, 4.813, 19.784], [6.862, 9.104, 23.51], [1.23, 8.113, 18.369], [1.612, 6.439, 22.412], [6.863, 0.071, 22.116], [3.36, 7.849, 21.927], [5.536, 3.963, 19.814], [6.394, 9.333, 13.629], [7.388, 5.887, 15.353], [10.404, 2.402, 18.688], [8.71, 9.835, 14.028], [10.46, 3.288, 15.079], [0.625, 6.658, 16.347], [8.036, 10.045, 16.817], [3.101, 0.309, 18.059], [8.98, 1.695, 16.071], [7.271, 3.626, 15.111], [4.22, 9.431, 19.956], [9.784, 0.186, 12.174], [4.68, 2.854, 15.519], [5.799, 8.619, 18.267], [2.94, 1.65, 14.28], [3.545, 6.217, 13.554], [3.623, 3.815, 13.006], [1.393, 0.781, 20.152]]}, "structure_after_r2SCAN": {"cell_angstrom": [10.5, 10.5, 29.0], "elements": "O Si Si Si O O O Si O O O Si Si O Si O Si Si Si O Si O O Si O O O Si Si O O O O O Si O O Si O O Si O O O O Si O O Si O O O O Si O Si O O O Si Si O O Si O O O O O O O O O O O O O O O Hf O O O Hf O O O Hf O O Hf O Hf O O O O Hf O O O Hf O O Hf O O Hf Hf Hf O O O Hf O Hf O O O O O Hf Hf Hf Hf O O O Hf Hf O O Hf O O O Hf Hf Hf O Hf O O O La La O O Sr La O O O O Sr La O O Sr Sr O O", "tags": "001111000001101110010001101001100011101001111100110101001111100011011110122121111112121212212111211222211221211221212212121221111222122211212221111111111111111111", "positions_angstrom": [[3.377, 3.662, 5.741], [4.443, 4.417, 6.725], [7.268, 6.726, 8.844], [6.232, 2.678, 14.63], [8.008, 6.745, 12.732], [2.276, 6.382, 11.5], [4.053, 10.207, 8.19], [3.452, 9.07, 7.187], [10.32, 10.194, 5.555], [0.429, 7.787, 6.838], [9.6, 4.135, 7.053], [3.304, 10.048, 11.87], [5.108, 0.124, 9.31], [0.727, 4.237, 5.097], [5.148, 3.726, 12.277], [5.303, 1.708, 9.098], [1.346, 7.584, 11.175], [1.226, 7.245, 8.186], [0.24, 4.218, 8.171], [6.662, 1.151, 15.121], [5.361, 7.169, 6.669], [0.87, 9.965, 8.01], [9.397, 2.346, 5.064], [7.692, 1.253, 16.426], [0.758, 1.189, 9.93], [4.699, 8.564, 6.283], [9.051, 2.373, 11.676], [9.644, 3.925, 5.466], [10.428, 0.563, 8.685], [2.065, 9.042, 11.557], [9.152, 10.428, 9.429], [4.219, 6.012, 6.602], [7.773, 5.666, 7.697], [6.551, 6.678, 5.677], [1.837, 2.034, 10.831], [5.239, 3.694, 10.665], [10.117, 3.715, 9.55], [0.819, 9.331, 6.51], [5.919, 2.473, 13.016], [2.749, 7.837, 8.025], [1.814, 3.294, 5.944], [8.259, 7.984, 9.138], [2.46, 0.985, 11.887], [4.012, 9.986, 13.297], [6.018, 5.092, 12.617], [9.609, 6.31, 12.722], [6.019, 4.172, 6.332], [0.948, 5.666, 8.283], [7.896, 9.434, 9.799], [6.55, 9.965, 9.094], [9.992, 1.498, 7.431], [10.468, 7.568, 12.138], [1.41, 1.772, 5.534], [4.438, 3.011, 9.469], [2.364, 9.515, 6.059], [7.235, 5.285, 6.187], [9.914, 5.866, 14.245], [2.955, 2.59, 9.895], [0.761, 7.777, 9.658], [9.983, 3.55, 11.168], [6.623, 6.418, 11.866], [4.112, 3.984, 8.25], [5.928, 7.349, 8.197], [10.37, 1.303, 5.85], [6.971, 6.084, 10.309], [1.005, 3.117, 11.683], [1.483, 3.366, 7.542], [7.822, 9.529, 11.393], [4.461, 10.197, 10.734], [9.692, 5.017, 11.759], [5.613, 7.59, 12.232], [8.346, 4.826, 5.071], [8.712, 6.688, 20.072], [3.473, 5.479, 21.902], [10.471, 0.228, 21.899], [8.584, 1.32, 20.047], [6.971, 8.006, 21.712], [2.2, 5.241, 15.273], [8.285, 4.062, 19.583], [3.657, 4.346, 16.346], [3.768, 3.405, 18.153], [1.8, 6.503, 20.171], [10.521, 5.693, 18.371], [10.472, 4.005, 23.287], [2.082, 2.775, 16.288], [8.72, 2.711, 23.659], [1.885, 3.848, 19.679], [1.722, 1.341, 22.181], [5.139, 6.501, 20.094], [5.221, 7.963, 23.667], [3.473, 4.003, 23.284], [5.078, 5.684, 15.606], [5.224, 1.34, 22.181], [6.999, 2.019, 17.617], [6.359, 8.031, 15.427], [0.496, 1.056, 14.096], [3.47, 2.752, 21.698], [2.178, 2.181, 18.246], [5.378, 1.221, 20.1], [1.726, 5.151, 23.718], [3.472, 0.225, 21.896], [8.722, 6.597, 22.199], [1.721, 2.711, 23.652], [0.522, 0.328, 17.328], [0.134, 7.39, 19.549], [8.722, 10.408, 23.715], [10.473, 5.481, 21.906], [6.968, 5.662, 19.59], [10.471, 9.26, 23.294], [10.018, 10.45, 15.429], [3.448, 8.265, 16.192], [5.222, 2.71, 23.653], [10.464, 2.756, 21.7], [5.016, 7.331, 16.882], [5.222, 5.15, 23.717], [7.897, 8.473, 17.772], [10.463, 8.007, 21.712], [8.719, 7.964, 23.674], [9.06, 7.521, 16.509], [6.971, 2.754, 21.699], [0.97, 9.042, 15.405], [8.721, 1.344, 22.184], [6.82, 2.425, 19.558], [5.224, 6.592, 22.195], [6.973, 4.003, 23.287], [6.947, 6.402, 17.724], [3.672, 5.927, 17.812], [9.41, 9.117, 19.033], [10.363, 4.106, 19.657], [3.472, 9.259, 23.29], [6.974, 5.479, 21.904], [1.723, 10.406, 23.712], [10.22, 0.557, 19.22], [5.221, 10.406, 23.713], [1.719, 7.964, 23.666], [8.724, 5.152, 23.719], [2.157, 9.563, 16.989], [3.657, 4.946, 19.601], [6.972, 9.258, 23.293], [1.393, 8.274, 18.213], [1.722, 6.593, 22.195], [6.973, 0.226, 21.899], [3.47, 8.004, 21.71], [5.639, 4.111, 19.619], [6.46, 9.409, 13.558], [7.52, 5.963, 15.315], [10.516, 2.546, 18.491], [8.79, 9.881, 13.963], [10.562, 3.37, 14.869], [0.784, 6.765, 16.212], [8.145, 10.21, 16.76], [3.247, 0.462, 17.836], [9.116, 1.801, 15.909], [7.414, 3.706, 14.913], [4.332, 9.585, 19.76], [9.836, 0.219, 12.13], [4.818, 2.964, 15.359], [5.912, 8.724, 18.114], [3.056, 1.69, 14.215], [3.632, 6.25, 13.409], [3.684, 3.81, 12.866], [1.524, 0.925, 19.953]]}, "run_times": ["melt and quench of 2 cells with the learned potential PET-MAD, 64 runs (162 atoms): 2,197 to 5,242 s each on 4 vCPUs (AMD EPYC, Intel Xeon).", "r²SCAN relaxation, 128 runs (162 atoms): 117 to 1,333 s each on 16 vCPUs (AMD EPYC, Intel Xeon).", "HSE06 single point, 4 runs (162 atoms): 443 to 691 s each on 16 vCPUs (AMD EPYC)."]}